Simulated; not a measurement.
{"what": "Modifying a surface, as before an etch: H replaced by I, on Si(110), with one H on each top Si atom", "coverage": "12 exchanges in the cell, which is 9.6 per nm², or 2 for each (1×1) cell of the unreconstructed face", "series": "The coverage changes, through 1, 3, 6, 9 and 12 in the cell.", "method": "Plane-wave PAW DFT in our DFT code, with a smooth cutoff centred on 570 eV, a Γ-centred 3×3 mesh, a dipole correction, and Gaussian smearing of 0.02 eV, extrapolated to zero. Slabs and gases were relaxed in r²SCAN+rVV10. RPBE, rev-vdW-DF2 and HSE06 are single points on the r²SCAN+rVV10 structures and lattice, and of those only rev-vdW-DF2 has dispersion. The cell keeps the untreated lattice, so a modified layer can be strained. Energies have no zero-point, thermal or spin–orbit terms, and none is a barrier. Each slab's energy had a search for lower electronic states, spin-polarised ones included (a lighter one in HSE06). Each gas is the lowest of a few shapes, in each functional's own lowest spin, which needn't be the measured ground state.", "starting_surface": "H₂₄Si₆₀, over 125.4 Å². The slab was cut from the bulk crystal, with 5 atomic layers and an H-capped back. The lowest layer and its H are held.", "search": "Basin hopping with short anneals, on the learned potentials PET-MAD-XS and PET-MAD-S (1.6), which have no spin, tried 16,298 structures, with the added atoms on the surface, in its bonds and beneath it. From the lowest, 200 more were tried on another learned potential. The lowest structures on like materials, at a neighbouring coverage (after a further search) and with other added elements were also tried here, first on a learned potential. The surface's own atoms could move, but none was added or lost beyond the exchange, which fixes only the net composition. A structure didn't count if a molecule had come off (but for a hydride that hydrogen bonds hold), if two like added atoms had bonded, if one lay among the held atoms, or if it stood over 6 Å above the starting top. DFT calculated 19 of them and relaxed 2, with PET-MAD-S choosing the optimiser's steps. The lowest in this cell needn't be the real surface's form, nor one that it can reach.", "known_errors": "This kind's check against measurements passed for structures, and missed for energies and levels. In r²SCAN+rVV10, 25 bond lengths of adatoms on metals, Si and Ge were off by a mean 1.3% (0.03 Å), and the commonest site was right in all 30 layers, though for I on Ni(100) the lowest structure was a rebuilt one, and not the measured overlayer. It overbound H, O, Cl and I on metals by a mean 12% of the bond to the free atom (0.41 eV in 14 cases, against a mark of 8%), and by 28% in the four with a halogen. On those 14, rev-vdW-DF2 erred by 12% and RPBE by 5%. They take the lowest calculated coverage, which can be below the measured one. In r²SCAN+rVV10, eight changes of a work function, ionisation energy or electron affinity were off by a mean 38% (0.51 eV, against a mark of 25%), and 11 of 12 measured signs were right. The largest error was 87% (2.6 eV), for O on diamond, where the search found a rebuilt layer that the real surface needn't have. No binding energy was checked on a semiconductor. Against nine measured enthalpies of reactions among main-group gases, the bare electronic energies were off by a mean 2% (0.16 eV) in r²SCAN+rVV10, 8% in RPBE, 5% in rev-vdW-DF2 and 2% in HSE06. Against four of tungsten's fluorides, which also lack spin–orbit coupling, r²SCAN+rVV10 overbound by a mean 7% (0.9 eV). Removal energies haven't been checked against measurements, and aren't etch rates. They can jump by several eV between coverages, with how well the hole heals. Of about 1,600 whose remaining atoms another calculation also reached, a fifth were over 10% lower with the rest in its lowest known form. RPBE's removal energies can be far below the others'. In one test each on Si, TiN and HfO₂, relaxing the slabs in RPBE at its own volume raised them by 1, 5 and 19% (up to 0.65 eV), which closed under a fifth of that difference. A second search, twice as hard and from another seed, ended over 0.05 eV a cell above or below the first in 3 of 78 plain overlayers, and in 33 of 76 rebuilt layers. Those 33 differed by a median 3% of the mean reaction energy (0.04 eV), and four by over 10%. On the same structures and one k-point, VASP differed from our DFT code by a mean 0.7% in both 173 reaction energies (0.01 eV) and 100 removal energies (0.03 eV). Lower structures can still have been missed. A rebuilt layer's shift of levels depends on the structure that its search ended in, which all the methods share. In 76 such layers a second search moved it by a mean 22% (0.24 eV) in r²SCAN+rVV10, and by up to 2 eV, with a change of sign. It moved 78 plain overlayers' shifts by a mean 4%, and seven of those by 0.05 to 0.5 eV.", "lowest_structure_in_r²SCAN+rVV10": "Back bonds broken in the cell, besides those of the atoms that were exchanged: 3. Added atoms that lie beneath a neighbour: 0. Atoms other than H, N, O, S and halogens that lie over 1.2 Å from the starting places that they best match: 6 Si (up to 4.2 Å). New bonds among the surface's own atoms: 3 Si–Si.", "reaction_energies_eV (negative is downhill)": [{"reaction": "H(surface) + HI(g) → I(surface) + H₂(g)", "mean_from_the_starting_surface": {"r²SCAN+rVV10": -0.51, "RPBE": -0.03, "rev-vdW-DF2": -0.51, "HSE06": -0.2}, "methods_on_its_sign": "too near zero to tell", "mean_from_9_to_12_in_the_cell": {"r²SCAN+rVV10": -0.09, "RPBE": 0.62, "rev-vdW-DF2": -0.12, "HSE06": 0.33}}, {"reaction": "H(surface) + 1/2 I₂(g) → I(surface) + 1/2 H₂(g)", "mean_from_the_starting_surface": {"r²SCAN+rVV10": -0.56, "RPBE": -0.07, "rev-vdW-DF2": -0.52, "HSE06": -0.27}, "methods_on_its_sign": "they agree"}], "taking_off_an_atom": {"about": "The energy to take one atom of the surface into the gas, alone or with ligands from within 5 Å. PET-MAD-S ranked up to 12 unlike atoms that have enough within that reach, mostly with only their own and the nearest others, and DFT relaxed what the easiest of those left behind. That had no further search, so each value is an upper bound on its reaction's energy in this cell. A lone atom was taken from a modified site. Bonds and moves are net changes, since a like atom can drop into the hole. Only these products were tried.", "from_this_surface": [{"leaves_as": "SiI(g)", "its_unpaired_electrons_in_r²SCAN+rVV10": 1, "energy_eV": {"r²SCAN+rVV10": 4.84, "RPBE": 3.08, "rev-vdW-DF2": 4.35, "HSE06": 4.42}, "methods_on_the_sign": "they agree", "bonds_cut": {"Si–Si": 3}, "its_ligands": "It had 1 of its 1 ligand already.", "atoms_tried": 5, "largest_move_of_the_rest_Å": 0.49}, {"leaves_as": "SiI₂(g)", "its_unpaired_electrons_in_r²SCAN+rVV10": 0, "energy_eV": {"r²SCAN+rVV10": 3.15, "RPBE": 0.83, "rev-vdW-DF2": 2.57, "HSE06": 2.28}, "methods_on_the_sign": "they agree", "bonds_cut": {"Si–Si": 3, "Si–I": 1}, "net_bonds_gained_by_the_rest": {"Si–Si": 1, "Si–I": 1}, "its_ligands": "It had 1 of its 2 ligands, and took 1 from other atoms.", "atoms_tried": 5, "largest_move_of_the_rest_Å": 1.35}, {"leaves_as": "SiI₄(g)", "its_unpaired_electrons_in_r²SCAN+rVV10": 0, "energy_eV": {"r²SCAN+rVV10": 3.31, "RPBE": -0.16, "rev-vdW-DF2": 2.79, "HSE06": 2.03}, "methods_on_the_sign": "they disagree, though the two with dispersion agree", "bonds_cut": {"Si–Si": 3, "Si–I": 3}, "net_bonds_gained_by_the_rest": {"Si–Si": 1, "Si–I": 1}, "its_ligands": "It had 1 of its 4 ligands, and took 3 from other atoms.", "atoms_tried": 4, "largest_move_of_the_rest_Å": 1.44}], "from_the_starting_surface": [{"leaves_as": "SiH(g)", "its_unpaired_electrons_in_r²SCAN+rVV10": 1, "energy_eV": {"r²SCAN+rVV10": 6.34, "RPBE": 5.36, "rev-vdW-DF2": 5.85, "HSE06": 6.21}, "methods_on_the_sign": "they agree", "bonds_cut": {"Si–Si": 3}, "net_bonds_gained_by_the_rest": {"Si–Si": 2}, "its_ligands": "It had 1 of its 1 ligand already.", "atoms_tried": 2, "largest_move_of_the_rest_Å": 1.29, "doubts": ["Some of these results are doubtful; see the notes after them."], "notes_on_the_results": {"doubts": ["It has little or no gap in r²SCAN+rVV10, and the mesh was chosen for a slab with one."]}}]}, "the_modified_layer": {"about": "All in r²SCAN+rVV10, as means over each group. For the surface's own atoms, two numbers are the values before and after the modification. Bonds are judged by distance. A back bond joins two of the starting surface's atoms, other than H and terminal groups, and counts as broken once it's 25% longer or another atom has gone into it. ICOHP (more negative for a stronger covalent bond, and not a bond energy) and the bond order ICOBI come from our DFT code's own, still provisional projection, and compare only between bonds of the same elements. Bader's charges are left out where their basins are in doubt. Löwdin's depend on the projection, and show only trends.", "added_atoms": [{"atoms": "12 I, bonded to 1 Si", "height_over_those_Å": 2.11, "Bader_charge_e": -0.51, "Löwdin_charge_e": -0.04, "I–Si": {"length_Å": 2.458, "range_Å": [2.44, 2.5], "ICOHP_eV": -5.35, "ICOBI": 0.93}}], "lowest_and_highest_added_atom_over_the_starting_top_Å": [-1.32, 2.59], "mean_distance_to_the_nearest_like_added_atom_Å": {"I": 3.73}, "the_surface's_atoms": [{"atoms": "12 Si, bonded to 1 I of the added atoms", "rise_Å": 0.51, "Bader_charge_e": [0.5, null], "change_of_Löwdin_charge_e": 0.06, "back_bonds_an_atom": {"before": 3.2, "kept": 2.8, "broken": 0.5, "new": {"Si": 0.2}}, "kept_back_bonds": {"to": "Si", "length_Å": [2.347, 2.344], "ICOHP_eV": [-5.56, -5.45], "ICOBI": [0.944, 0.892]}}], "broken_back_bonds_in_the_cell": 3}, "levels_eV": {"about": "The edges are the highest filled and lowest empty levels on the mesh, from the vacuum over the top face. The whole slab's are often states of its untreated back, so the upper half's take only levels with a third or more of their weight above about the starting slab's middle, and can jump by 1 eV or more as a level crosses that share. They are a thin slab's, which may be surface states, and aren't the bulk's ionisation energy or electron affinity.", "edges": {"r²SCAN+rVV10": {"before": {"whole_slab": [-4.82, -3.59], "upper_half": [-4.82, -3.59]}, "after": {"whole_slab": [-5.1, -4.32], "upper_half": [-5.1, -4.32]}}, "HSE06": {"before": {"whole_slab": [-5.05, -3.4], "upper_half": [-5.05, -3.4]}, "after": {"whole_slab": [-5.41, -4.19], "upper_half": [-5.41, -4.19]}}}, "rise_of_the_vacuum_level_over_the_held_atoms'_potential": {"r²SCAN+rVV10": 0.62, "RPBE": 0.49, "rev-vdW-DF2": 0.55, "HSE06": 0.68}}, "other_structures": {"others_that_r²SCAN+rVV10_relaxed_to_within_0.01_to_0.2_eV_a_cell": 0, "some_with_other_sites_or_bonds (which needn't be the next lowest)": [{"r²SCAN+rVV10_energy_above_this_one_eV_a_cell": 3.06, "added_atoms": "12 I bonded to 1 Si. Broken bonds of the surface's own: 0."}]}, "structure": {"about": "Relaxed in r²SCAN+rVV10, in Cartesian Å, and without its 48 deepest atoms.", "cell": [[11.531, 0.0, 0.0], [0.0, 10.872, 0.0], [0.0, 0.0, 30.0]], "added": ["I 9.61 8.65 14.68", "I 5.77 8.65 14.68", "I 1.93 8.65 14.68", "I 7.69 5.12 13.60", "I 0.00 5.12 13.60", "I 3.85 5.12 13.60", "I 7.69 1.23 13.01", "I 3.85 1.23 13.01", "I 0.00 1.23 13.01", "I 5.77 3.94 10.77", "I 1.92 3.94 10.77", "I 9.61 3.94 10.77"], "others": ["Si 5.76 8.00 12.32", "Si 9.61 8.00 12.32", "Si 1.92 8.00 12.32", "Si 3.84 6.79 11.74", "Si 7.69 6.79 11.74", "Si 11.53 6.79 11.74", "Si 7.69 0.09 10.84", "Si 3.84 0.09 10.83", "Si 0.00 0.09 10.83", "Si 5.77 9.68 10.76", "Si 9.61 9.68 10.76", "Si 1.92 9.68 10.76", "Si 3.85 6.86 9.24", "Si 0.00 6.86 9.24", "Si 7.69 6.86 9.24", "Si 1.92 8.20 8.94", "Si 5.77 8.20 8.94", "Si 9.61 8.20 8.94", "Si 7.69 1.34 8.86", "Si 3.84 1.34 8.86", "Si 0.00 1.34 8.86", "Si 5.77 2.63 8.72", "Si 1.92 2.63 8.72", "Si 9.61 2.63 8.72"]}, "run_times": ["r²SCAN+rVV10 relaxation of the starting surface in our DFT code, with other functionals' single points (84 atoms): 344 s on 16 vCPUs (AMD EPYC).", "r²SCAN+rVV10 relaxations of a gas in our DFT code, with other functionals' single points, 7 runs (2 to 5 atoms): 29 to 686 s each on 8 vCPUs (AMD EPYC).", "relaxations with the treatment undone, on the learned potential PET-MAD-S (1.6): 98 s on 16 vCPUs (Intel Xeon).", "r²SCAN+rVV10 relaxations of the surfaces that products leave behind, in our DFT code, with other functionals' single points, 2 runs (79 to 82 atoms): 886 to 6,383 s each on 16 vCPUs (AMD EPYC).", "HSE06 single points in our DFT code, from r²SCAN+rVV10's states (84 atoms): 1,144 s on 32 vCPUs (Intel Xeon).", "a look for atoms to remove, on the learned potential PET-MAD-S (1.6), 2 runs: 26 to 42 s each on 16 vCPUs (Intel Xeon).", "basin hopping on the learned potentials PET-MAD-XS and PET-MAD-S (1.6), 3 runs (84 atoms): 1,790 to 2,662 s each on 16 vCPUs (AMD EPYC).", "random changes to structures, with no calculation: 5 s on 4 vCPUs (Intel Xeon).", "relaxations with a learned potential, and not DFT, 4 runs (84 atoms): 1 to 18 s each on one shared H100.", "r²SCAN+rVV10 relaxations of a coverage's candidates in our DFT code, with other functionals' single points (84 atoms): 2,986 s on 16 vCPUs (Intel Xeon).", "HSE06 single points in our DFT code, from r²SCAN+rVV10's states (84 atoms): 107 s on one H100."]}